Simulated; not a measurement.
{"material": "amorphous SiO₂/largely crystalline HfO₂ with an oxide layer of 75% Zr and 25% Al", "family": "dipole layers between amorphous silica and largely crystalline hafnia", "design": {"dopant": "Zr", "codopant": "Al", "share": 25}, "added_cations_1e14_per_cm2": {"Al": 1.81, "Zr": 5.44}, "method": "Learned potentials made this structure. NEP89 quenched the two films, and PET-MAD relaxed them, and then, with every mass set to 25 u, melted the middle of the stack at 5000 K, held it at 3200 K for 4.5 ps, cooled it to 1400 K in 9 ps and then to 100 K, and relaxed it. r²SCAN at 500 eV (PAW, Γ point, dipole correction) then relaxed it for up to 12 steps, towards 0.12 eV/Å. Atoms tagged 0 stayed where the potentials put them, and those tagged 2 moved as one body. The undoped stacks' and crystalline oxides' values were calculated beforehand in the DFT code, with the same PAW files. A threshold shift is the vacuum step of a blank, which is the same stack with a layer of HfO₂, less this stack's.", "check_against_measurements": "This method missed its check: for six elements, differences between mean shifts were 0.32 V off, where 0.25 was allowed and predicting no change gives 0.44. That supports a large change's direction, and not its size. The other quantities are unchecked. Measured with Al alone, in other stacks: +40 mV for each 10¹⁴/cm² (Suarez-Segovia et al., IEEE Electron Device Letters), and +0.12 V for 0.56 nm of its oxide (Zheng et al., IEEE Transactions on Electron Devices, 2022). No measured shift was compared for Zr.", "limits": "There is no silicon channel, gate metal or fixed charge, and the layer was put at the interface by hand. The potentials have no explicit long-range electrostatics. PET-MAD's energies favour large dipoles more than r²SCAN's do, so it probably exaggerates differences between layers. The slab's free faces can set its gap. The melt's height is fixed by an assumed volume for each oxide, which the added thickness mostly repeats.", "note": "This is one small glass. Its step scatters from glass to glass by 0.6 to 1.2 V, depending on the layer, so only the mean of many is a prediction. A state's shares are as the DFT code divides it among the atoms, and another division would give other shares.", "zero_of_the_shifts": "The blank only adds HfO₂ to HfO₂, which should shift nothing, yet its vacuum step lies 0.26 ± 0.05 V from that of the stack with no layer, for an unknown cause. So the zero of these shifts is unsure by about that much, and those from the blank were mostly more negative than the measured ones. This layer's mean shift is negative from the blank and positive from the stack with no layer, so the calculation doesn't show which way it moves a threshold.", "threshold_shift_of_all_cells_V": {"mean": -0.049, "standard_error": 0.066, "cells": 128, "mean_from_the_stack_with_no_layer": 0.216}, "r2SCAN": {"vacuum_step_hafnia_less_silica_eV": -2.55, "slab_gap_eV": 3.639, "highest_filled_state_shares": {"O": 0.96, "Si": 0.01, "Hf": 0.03, "Al": 0.0, "Zr": 0.01}, "lowest_empty_state_shares": {"O": 0.41, "Si": 0.0, "Hf": 0.59, "Al": 0.0, "Zr": 0.0}, "threshold_shift_V": 1.574, "largest_force_left_eV_per_angstrom": 0.117, "dopants": {"Al": {"effective_coordination_number": 4.45, "oxygen_bond_angstrom": 1.808, "share_of_its_oxygens_on_Si": 0.12, "share_of_its_oxygens_on_Hf": 0.5}, "Zr": {"effective_coordination_number": 4.9, "oxygen_bond_angstrom": 2.061, "share_of_its_oxygens_on_Si": 0.42, "share_of_its_oxygens_on_Hf": 0.38}}, "Si_O_Si_bridges": 42, "oxygens_on_one_Si": 12, "O_O_bonds": 0}, "structure_from_the_learned_potentials": {"cell_angstrom": [10.5, 10.5, 29.0], "elements": "O O O O O O Si O Si Si Si O O O O O Si Si Si O O O O O O Si Si Si O O O Si O O O O Si O O O O Si O O O O Si Si O O Si Si O O Si O O O O O Si Si Si Si O O O Si O O O Si O O Hf O O Hf O Hf O O O Hf O Hf O O O O Hf O Hf Hf Hf Hf O O O O O O Hf O O O Hf O Hf O O O O Hf O O Hf Hf O O O Hf O O Hf O Hf O O O Hf Hf O O O Hf Hf O O O O Hf O O O O Al Al Zr Zr O O O Zr O O O O O O O O O Zr Zr O Zr", "tags": "10111001101101000101001001100010000101111001000010001111001111100101010121112212222122111221211121121122211112112222121221122112211122122111222111111111111111111111111", "positions_angstrom": [[7.923, 2.491, 9.921], [5.072, 6.774, 6.457], [6.421, 5.461, 9.385], [7.855, 4.654, 11.435], [7.642, 6.942, 16.082], [7.881, 7.636, 6.119], [1.552, 8.604, 6.462], [5.826, 8.996, 10.508], [4.78, 5.258, 9.596], [4.148, 9.952, 6.294], [7.938, 3.82, 16.727], [4.033, 6.279, 10.594], [2.979, 3.093, 6.364], [3.929, 2.295, 12.367], [3.766, 5.393, 8.186], [9.77, 1.144, 8.551], [4.413, 2.364, 6.595], [5.47, 9.096, 12.085], [8.202, 1.289, 8.955], [4.757, 3.882, 10.496], [1.189, 4.68, 7.946], [5.832, 3.13, 6.287], [2.492, 8.202, 11.313], [2.469, 7.542, 7.326], [9.342, 5.638, 5.398], [10.456, 8.567, 13.553], [3.4, 0.847, 11.903], [9.357, 4.074, 5.845], [6.7, 7.83, 8.311], [0.802, 9.751, 7.326], [0.939, 6.791, 9.824], [0.252, 5.694, 8.807], [4.373, 0.968, 5.747], [9.897, 6.681, 7.806], [2.63, 5.498, 5.863], [7.986, 7.346, 10.354], [3.447, 0.871, 8.748], [2.489, 2.95, 17.559], [0.718, 9.629, 9.821], [6.543, 2.5, 12.038], [0.01, 8.228, 11.96], [7.42, 2.819, 6.567], [1.883, 1.278, 8.565], [5.192, 4.27, 13.296], [0.444, 3.66, 5.757], [4.423, 2.023, 8.184], [1.805, 4.212, 6.489], [0.62, 0.262, 8.565], [9.234, 2.263, 12.178], [3.784, 10.035, 7.887], [9.432, 7.019, 6.266], [6.34, 7.835, 6.733], [4.449, 10.271, 12.501], [9.413, 5.128, 9.603], [7.161, 8.646, 9.652], [2.836, 6.202, 13.16], [8.34, 2.939, 5.159], [7.462, 1.465, 7.5], [4.76, 7.732, 12.586], [3.625, 0.665, 10.313], [5.124, 3.304, 11.988], [7.926, 5.683, 10.136], [3.471, 7.031, 11.91], [3.541, 6.37, 6.912], [8.438, 3.956, 7.243], [7.833, 10.16, 9.405], [2.795, 9.296, 5.589], [7.983, 3.003, 11.478], [5.598, 9.187, 6.169], [2.874, 3.068, 15.114], [0.24, 7.899, 5.723], [1.0, 8.23, 10.656], [7.736, 3.187, 21.823], [6.683, 1.015, 19.251], [3.563, 6.962, 18.949], [4.292, 5.598, 15.839], [7.736, 10.188, 21.823], [3.898, 1.433, 22.32], [7.791, 2.388, 16.015], [1.232, 6.682, 23.415], [7.78, 1.435, 23.78], [10.264, 6.684, 22.021], [10.263, 3.184, 22.023], [2.914, 3.33, 19.424], [2.527, 4.933, 23.791], [1.233, 3.182, 23.416], [1.628, 7.397, 19.159], [8.544, 0.095, 17.664], [0.028, 10.098, 19.155], [7.78, 4.935, 23.778], [6.487, 3.182, 23.41], [0.202, 3.176, 14.293], [9.15, 4.934, 22.307], [10.068, 3.118, 19.361], [3.052, 1.266, 16.235], [1.823, 0.12, 19.799], [0.086, 1.433, 23.836], [0.997, 4.599, 19.247], [1.296, 8.124, 14.362], [5.34, 1.432, 23.841], [9.045, 1.54, 20.254], [6.864, 9.136, 12.878], [1.233, 10.182, 23.416], [0.086, 4.934, 23.837], [2.486, 6.686, 21.834], [3.925, 8.598, 20.098], [6.614, 3.292, 19.859], [3.277, 7.701, 17.009], [0.082, 0.028, 17.101], [10.262, 10.182, 22.024], [1.044, 1.131, 15.604], [10.329, 2.345, 17.553], [5.011, 10.183, 22.028], [6.486, 6.682, 23.409], [2.527, 1.436, 23.792], [5.339, 8.432, 23.841], [5.222, 10.163, 19.595], [9.15, 1.433, 22.308], [9.073, 6.583, 18.308], [2.485, 3.187, 21.832], [7.737, 6.687, 21.823], [7.357, 6.837, 19.561], [6.54, 4.614, 16.383], [2.528, 8.435, 23.789], [3.899, 8.432, 22.318], [9.158, 8.18, 20.245], [8.49, 10.159, 19.608], [5.34, 4.933, 23.841], [7.779, 8.434, 23.777], [9.313, 4.604, 16.355], [0.044, 6.447, 19.714], [6.74, 0.971, 16.922], [0.085, 8.432, 23.838], [5.011, 3.183, 22.028], [7.066, 10.21, 15.527], [6.487, 10.182, 23.41], [9.15, 8.433, 22.307], [1.25, 1.971, 19.918], [6.777, 8.836, 19.686], [10.318, 8.623, 16.686], [5.011, 6.682, 22.026], [3.898, 4.932, 22.319], [2.485, 10.189, 21.833], [3.558, 5.205, 19.975], [3.756, 1.097, 20.154], [1.099, 5.679, 15.901], [4.369, 8.97, 16.384], [5.912, 6.371, 16.478], [0.198, 1.447, 13.338], [9.65, 6.792, 16.241], [5.482, 7.912, 15.512], [1.85, 0.838, 12.389], [7.976, 3.471, 18.371], [4.739, 3.781, 15.158], [3.549, 10.096, 15.393], [6.482, 5.183, 20.142], [9.25, 7.672, 14.279], [5.054, 1.98, 16.205], [9.99, 10.108, 13.803], [9.216, 4.895, 20.281], [5.085, 10.044, 17.64], [5.68, 6.814, 18.221], [2.144, 0.152, 17.832], [7.306, 8.529, 14.673], [2.561, 6.756, 15.083], [4.898, 3.128, 19.051], [0.821, 3.485, 16.073]]}, "structure_after_r2SCAN": {"cell_angstrom": [10.5, 10.5, 29.0], "elements": "O O O O O O Si O Si Si Si O O O O O Si Si Si O O O O O O Si Si Si O O O Si O O O O Si O O O O Si O O O O Si Si O O Si Si O O Si O O O O O Si Si Si Si O O O Si O O O Si O O Hf O O Hf O Hf O O O Hf O Hf O O O O Hf O Hf Hf Hf Hf O O O O O O Hf O O O Hf O Hf O O O O Hf O O Hf Hf O O O Hf O O Hf O Hf O O O Hf Hf O O O Hf Hf O O O O Hf O O O O Al Al Zr Zr O O O Zr O O O O O O O O O Zr Zr O Zr", "tags": "10111001101101000101001001100010000101111001000010001111001111100101010121112212222122111221211121121122211112112222121221122112211122122111222111111111111111111111111", "positions_angstrom": [[7.895, 2.509, 9.896], [5.072, 6.774, 6.457], [6.447, 5.471, 9.309], [7.808, 4.727, 11.399], [7.708, 7.632, 15.98], [7.881, 7.636, 6.119], [1.552, 8.604, 6.462], [5.768, 9.006, 10.448], [4.814, 5.261, 9.539], [4.148, 9.952, 6.294], [7.939, 4.482, 16.442], [4.126, 6.276, 10.588], [2.979, 3.093, 6.364], [3.969, 2.386, 12.366], [3.766, 5.393, 8.186], [9.77, 1.144, 8.551], [4.413, 2.364, 6.595], [5.454, 9.169, 12.027], [8.202, 1.289, 8.955], [4.777, 3.854, 10.377], [1.189, 4.68, 7.946], [5.832, 3.13, 6.287], [2.566, 8.253, 11.163], [2.469, 7.542, 7.326], [9.342, 5.638, 5.398], [10.524, 8.939, 13.384], [3.423, 0.942, 11.892], [9.357, 4.074, 5.845], [6.7, 7.83, 8.311], [0.802, 9.751, 7.326], [0.945, 6.8, 9.812], [0.252, 5.694, 8.807], [4.373, 0.968, 5.747], [9.897, 6.681, 7.806], [2.63, 5.498, 5.863], [7.972, 7.379, 10.344], [3.447, 0.871, 8.748], [2.469, 3.614, 17.328], [0.745, 9.653, 9.787], [6.546, 2.575, 12.038], [0.059, 8.377, 11.871], [7.42, 2.819, 6.567], [1.883, 1.278, 8.565], [5.192, 4.539, 13.04], [0.444, 3.66, 5.757], [4.423, 2.023, 8.184], [1.805, 4.212, 6.489], [0.62, 0.262, 8.565], [9.254, 2.432, 12.102], [3.784, 10.035, 7.887], [9.432, 7.019, 6.266], [6.34, 7.835, 6.733], [4.437, 10.331, 12.484], [9.412, 5.142, 9.602], [7.141, 8.667, 9.64], [2.77, 6.373, 13.082], [8.34, 2.939, 5.159], [7.462, 1.465, 7.5], [4.757, 7.813, 12.573], [3.657, 0.719, 10.312], [5.14, 3.383, 11.898], [7.922, 5.727, 10.093], [3.51, 7.094, 11.823], [3.541, 6.37, 6.912], [8.438, 3.956, 7.243], [7.821, 10.176, 9.419], [2.795, 9.296, 5.589], [7.958, 3.091, 11.424], [5.598, 9.187, 6.169], [2.856, 3.686, 14.889], [0.24, 7.899, 5.723], [1.049, 8.26, 10.581], [7.686, 3.928, 21.562], [6.655, 1.725, 18.986], [3.571, 7.68, 18.666], [4.359, 6.256, 15.598], [7.686, 10.929, 21.563], [3.848, 2.174, 22.059], [7.792, 3.046, 15.754], [1.182, 7.423, 23.154], [7.73, 2.176, 23.519], [10.214, 7.425, 21.76], [10.213, 3.925, 21.762], [2.906, 4.031, 19.162], [2.477, 5.674, 23.53], [1.183, 3.923, 23.155], [1.616, 8.07, 18.833], [8.505, 0.713, 17.394], [-0.004, 10.822, 18.938], [7.73, 5.676, 23.517], [6.437, 3.923, 23.149], [0.208, 3.66, 14.028], [9.1, 5.674, 22.047], [10.056, 3.818, 19.074], [3.053, 1.907, 16.011], [1.803, 0.837, 19.546], [0.036, 2.174, 23.575], [0.98, 5.295, 18.995], [1.43, 8.672, 14.142], [5.29, 2.173, 23.58], [8.995, 2.28, 19.988], [6.899, 9.286, 12.72], [1.183, 10.923, 23.155], [0.036, 5.675, 23.576], [2.436, 7.427, 21.573], [3.869, 9.331, 19.823], [6.613, 4.011, 19.582], [3.329, 8.367, 16.715], [0.062, 0.654, 16.888], [10.212, 10.924, 21.764], [1.03, 1.657, 15.354], [10.318, 2.995, 17.292], [4.961, 10.924, 21.767], [6.436, 7.423, 23.148], [2.477, 2.177, 23.532], [5.289, 9.173, 23.58], [5.196, 10.881, 19.308], [9.1, 2.174, 22.047], [9.122, 7.246, 18.115], [2.435, 3.928, 21.572], [7.687, 7.428, 21.562], [7.36, 7.548, 19.301], [6.565, 5.293, 16.086], [2.478, 9.176, 23.529], [3.849, 9.174, 22.058], [9.128, 8.913, 19.99], [8.449, 10.882, 19.356], [5.29, 5.674, 23.58], [7.729, 9.175, 23.517], [9.323, 5.234, 16.066], [0.079, 7.131, 19.515], [6.736, 1.613, 16.605], [0.035, 9.173, 23.577], [4.961, 3.924, 21.767], [7.036, 10.943, 15.151], [6.437, 10.923, 23.149], [9.1, 9.174, 22.047], [1.223, 2.682, 19.668], [6.734, 9.551, 19.449], [10.316, 9.282, 16.434], [4.961, 7.423, 21.766], [3.848, 5.673, 22.059], [2.435, 10.93, 21.573], [3.526, 5.937, 19.713], [3.725, 1.844, 19.892], [1.14, 6.26, 15.78], [4.423, 9.628, 16.064], [5.964, 7.048, 16.232], [0.268, 1.794, 13.248], [9.727, 7.374, 16.102], [5.603, 8.593, 15.282], [1.858, 0.998, 12.329], [7.978, 4.196, 18.092], [4.734, 4.399, 14.935], [3.596, 10.792, 15.131], [6.495, 5.898, 19.897], [9.359, 8.046, 14.152], [5.032, 2.65, 16.012], [9.92, 10.446, 13.614], [9.204, 5.603, 20.038], [5.1, 10.692, 17.362], [5.691, 7.503, 17.978], [2.141, 0.819, 17.599], [7.511, 9.17, 14.54], [2.607, 7.256, 14.89], [4.898, 3.873, 18.791], [0.801, 4.104, 15.772]]}, "run_times": ["melt and quench of 2 cells with the learned potential PET-MAD, 64 runs (167 atoms): 2,811 to 7,148 s each on 4 vCPUs (AMD EPYC, Intel Xeon).", "r²SCAN relaxation, 128 runs (167 atoms): 130 to 963 s each on 16 vCPUs (AMD EPYC, Intel Xeon).", "HSE06 single point, 4 runs (167 atoms): 444 to 1,041 s each on 16 vCPUs (AMD EPYC, Intel Xeon)."]}